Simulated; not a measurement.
{"formula": "SrCa2Mg2", "space_group": "P2_1/m", "property": "magnetic moments under pressure", "method": {"name": "r²SCAN, from cells of slightly less and more volume with the shape and atoms relaxed, at 0 K", "program": "dft", "known_error": "In our tests of r²SCAN on three strongly magnetic metals, the net moment's fall with pressure was within 12% of the measured one in two of them, but three times too small in YFe₂, and in 29 crystals whose d ln m/d ln V was 1 or more, another meta-GGA found no magnetic order in half, and typically differed by a factor of two in the rest."}, "caution": "The crystal's structure or ground state is in some doubt; see the notes after the results.", "values": {"log_moment_slope_with_log_volume": 0.09, "hydrostatic_bulk_modulus_GPa": 21.4}, "structure": {"cell": {"a": 4.036, "b": 5.912, "c": 15.221, "beta": 97.53}, "sites": [["Sr", "2e", 0.1457, 0.25, 0.29], ["Ca", "2e", 0.7694, 0.25, 0.5368], ["Ca", "2e", 0.9538, 0.25, 0.9077], ["Mg", "2e", 0.3622, 0.25, 0.7242], ["Mg", "2e", 0.5467, 0.25, 0.0929]], "relaxed_in": "r²SCAN", "starting_structure": "a calculated one from the Alexandria database"}, "ground_state": {"method": "r²SCAN", "program": "dft", "energy_above_hull_meV_per_atom": 53, "magnetic_order": "ferromagnetic", "kind_of_order_is_decided_in_this_method": false}, "notes_on_the_results": {"notes": ["With 2% less and more volume (steps of 0.02 in ln V), and the shape and atoms relaxed, in the same magnetic order, the pressure changes by +0.44 and −0.41 GPa, which is a bulk modulus of 21.4 GPa. Each 1% of volume changes a by 0.34%, b by 0.33% and c by 0.33%, and the angles too.", "The integral of the spin density's size, which is 0.12 μB per atom, changes by −0.36% when squeezed and by 0.00% when stretched, so d ln m/d ln V is 0.09. The net moment changes by +0.006 and −0.006 μB per formula unit.", "The remaining notes are on the crystal's structure and ground state.", "The crystal's structure is within 0.1 Å of space group Cmcm.", "The magnetic order is undecided, since the lowest states are too close to rank with confidence. DFT often gives a metal weak moments that the real one lacks, so this one's may not be real."]}, "run_times": {"this_property": ["r²SCAN relaxation in a fixed cell, 7 runs (10 atoms, 252 k-points, spin-polarised): from 41 s (2 steps) to 2.8 min (3 steps) on 16 vCPUs, summing to 10 min."]}}